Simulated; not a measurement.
{"formula": "ScHf2Zr3N6", "space_group": "C2/m", "property": "surface energy and work function", "of": {"face": "(1 0 -1)", "termination": "ScHf2Zr3N6, with ScHf2Zr3N6 at 2.28 Å beneath it as cut"}, "method": {"name": "r²SCAN on a slab", "program": "dft", "known_error": "In our r²SCAN tests, work functions were 0.2 eV too low on average and up to 0.7 (37 faces of 16 crystals), and five elements' mean surface energies within 21% of measurement; compounds' are untested."}, "notes": ["The surface stress is rough: in our test on one face of a metal, it went from 0.8 to 1.9 N/m with the mesh and the thickness.", "The slab is bare and stoichiometric. A learned potential (PET-OMat) chose its cut and starting positions, from which r²SCAN relaxed it. A reconstruction may have been missed, and no other thickness was tried.", "The values leave out spin–orbit coupling."], "values": {"surface_energy_J_per_m2": 1.61, "work_function_eV": 2.04, "tensile_surface_stress_averaged_over_directions_N_per_m": 3.8, "outer_atoms_move_out_from_slab_middle_A": {"N": 0.04, "Zr": -0.12, "Hf": -0.12, "Sc": -0.06}}, "structure": {"cell": {"a": 5.562, "b": 9.629, "c": 5.593, "beta": 109.36}, "sites": [["Sc", "2a", 0, 0, 0], ["Hf", "4g", 0, 0.3337, 0], ["Zr", "2d", 0, 0.5, 0.5], ["Zr", "4h", 0, 0.1635, 0.5], ["N", "4i", 0.2542, 0, 0.7616], ["N", "8j", 0.2478, 0.1675, 0.2422]], "relaxed_in": "r²SCAN", "starting_structure": "a calculated one from the Alexandria database", "slab": {"atoms": 60, "thickness_A": 11.4, "surface_cell": {"a": 6.45, "b": 9.63, "gamma": 90.0}}}, "ground_state": {"method": "r²SCAN", "program": "dft", "energy_above_hull_meV_per_atom": 23, "magnetic_order": "none"}, "notes_on_the_results": {"notes": ["The cut breaks 12.9 Hf–Zr (3.22 to 3.24 Å), 9.7 Zr–N (2.30 to 2.31 Å), 9.7 Zr–Zr (3.20 to 3.24 Å), 6.4 Hf–N (2.25 Å), 6.4 Sc–Hf (3.21 Å), 6.4 Sc–Zr (3.21 Å), 3.2 Hf–Hf (3.21 Å) and 3.2 Sc–N (2.24 Å) bonds per nm², for the two new faces together."]}, "run_times": {"this_property": ["The learned potential PET-OMat, first guess at the structure, which DFT may not use (12 atoms): 7 s on 4 vCPUs (Intel Xeon).", "The learned potential PET-OMat, screening and relaxations of candidate slabs, 3 runs (at most 112 atoms): from 15 s (1 face) to 4.0 min (17 faces) on 16 vCPUs (AMD EPYC), summing to 5.0 min.", "r²SCAN relaxation in a fixed cell, 4 runs (cell with vacuum): from 87 s (60 atoms, 24 k-points, 6 steps) to 2.6 min (60 atoms, 20 k-points, 7 steps) on 16 vCPUs (Intel Xeon), summing to 8.0 min.", "r²SCAN single point, 8 runs: from 76 s (12 atoms, 1,392 k-points) to 2.9 min (48 atoms, 60 k-points, cell with vacuum) on 16 vCPUs (Intel Xeon), summing to 16 min.", "Together these used 7.8 vCPU-hours.", "These runs were for 4 cuts of its faces together."]}}